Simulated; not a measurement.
{"title": "CH₃(g) + H* → CH₄(g), at a surface P atom on H-covered In₀.₅Ga₀.₅P(001)-2×2", "sort": "abstraction by a radical", "process": "epitaxy on In₀.₅Ga₀.₅P from the vapour, or its doping, pretreatment or contamination", "equation": "CH₃(g) + H* → CH₄(g)", "surface": "H-covered In₀.₅Ga₀.₅P(001)-2×2: rows of P dimers. One atom of each dimer bears H. The site is a surface P atom. In the equation, * marks a group on the surface.", "molecules": ["the methyl radical"], "series": [{"series": "abstraction by a radical, as the crystal changes (reaction: CH₃(g) + H* → CH₄(g); face: (001)-2×2; cover of the other sites: H; at a surface P atom)", "what_changes": "the crystal", "here": "In₀.₅Ga₀.₅P"}, {"series": "abstraction by a radical, as the reaction changes (crystal: In₀.₅Ga₀.₅P; face: (001)-2×2; cover of the other sites: H; at a surface P atom)", "what_changes": "the reaction", "here": "CH₃(g) + H* → CH₄(g)"}], "method": {"slab": "The slab has 7 atomic layers, and was built at the weighted mean of the r²SCAN+rVV10 lattice constants of GaP and InP. Its atoms are in one fixed random arrangement, apart from the site's, and other arrangements would give other values. Its lowest two layers are held, as is the underside's ending of H on three dangling bonds in four. The top's reconstruction and cover were chosen, and weren't tested against others. For this record DFT relaxed all but the 28 held atoms of the slab's 72 (Ga₁₂In₁₂P₃₂H₁₆), in a periodic cell of 11.32 by 11.32 Å at 90° (1.28 nm²) that is 27.5 Å high.", "dft": "Plane-wave PAW DFT in our DFT code, with a cutoff of 510 eV (around which the plane waves fade out), a 2×2 mesh of k-points shifted from Γ by 0.5 and 0.5 of a step, Gaussian smearing of 0.02 eV and a dipole correction. Each gas is one molecule in a box, at the same cutoff. Structures were converged on r²SCAN+rVV10's own forces, to 0.03 eV/Å unless a doubt says otherwise, by our optimiser, in which a learned potential only chooses the next point. Each energy is then a single point with a search for lower electronic states, magnetic ones included. The values in HSE06-D3(BJ), rev-vdW-DF2 and RPBE are such single points on r²SCAN+rVV10's structures, and not those methods' own minima or saddles. RPBE has no dispersion term, so can put a state that dispersion binds, as it does a large adsorbed molecule, far too high.", "search": "Paths were searched with the potential PET-MAD (PET-MAD-S 1.6, learned from r²SCAN without spin), with D3(BJ) added. From 1 choice of reacting atoms it relaxed 80 poses with the bonds half made, tried to climb from 14 of them to saddles, and drove the bonds from 10 other starts, and found 10 paths, repeats included. One of the lowest paths was then tried in DFT. A lower path, or another reaction altogether, may exist. Any barrier between the gas and the path's start wasn't searched for in DFT.", "zero_point_terms": "They are harmonic, from the vibrations of 9 atoms at and around the reacting bonds, with all the others held. Each is for r²SCAN+rVV10's own states, and needn't suit a method whose value is between others."}, "known_errors": ["This sort of step missed our check against measurements. Against 3 measured activation energies for an H atom to take hydrogen from silicon or diamond, with zero-point terms added and the lowest of our mechanisms for each, r²SCAN+rVV10 was off by 0.15 eV on average (131% of their mean size), and too low in each. Most of that error is diamond's, as silicon has almost no barrier.", "In 94 random steps of this kind, a second search with two to four times the tries found a path more than 0.1 eV lower, or one with no barrier, in 6, where barriers averaged 1.0 eV. Six slower ones hadn't ended, and neither search can find a mechanism that wasn't among its routes.", "On our structures, mostly of non-metals, VASP's single points repeated 133 of r²SCAN+rVV10's barriers to 0.008 eV on average (1% of their mean size), and 159 reaction energies to 0.012 eV (1%). A finer k-mesh moved such values by under 0.01 eV on average (under 1%), and by 0.17 eV at most.", "Energies are electronic ones, extrapolated to no smearing, with no zero-point, thermal or entropy terms and no spin–orbit coupling. They hold for this slab and coverage, and the slab's size wasn't varied for this case."], "reacting_bonds": {"site_and_mechanism": "the radical bonds to the H atom", "bonds_to_form": ["C73–H71"], "bonds_to_break": ["P4–H71"]}, "outcome": "No barrier was found along this path. DFT followed it downhill to the reacted state. It starts 0.11 eV below the reactants apart, with the gas's nearest atom 2.3 Å from one of the surface's. That took a rough scan of the bonds' lengths out of a shallow minimum, which rose by no more than 0.01 eV. The path's largest rise is from the path's end to the products apart.", "values": [{"quantity": "barrier from the path's start to its end", "definition": "No saddle was found, in r²SCAN+rVV10. The other methods didn't test that.", "eV": {"r²SCAN+rVV10": 0.0}}, {"quantity": "largest rise", "definition": "Each method's own largest rise from one state to a later one, between the reactants and the products, among the states that it calculated. In r²SCAN+rVV10 it's from the path's end to the products apart.", "eV": {"r²SCAN+rVV10": 0.15, "HSE06-D3(BJ)": 0.2, "rev-vdW-DF2": 0.14, "RPBE": 0.02}, "agreement": "The slab's 3 methods with dispersion span 0.06 eV, or 40% of r²SCAN+rVV10's value.", "zero_point_term_to_add_eV": {"r²SCAN+rVV10": -0.04}}, {"quantity": "adsorption energy", "definition": "The energy of the path's start less that of the reactants apart. It's negative where the gas binds, before it reacts. Only places near the reacting sites were searched.", "eV": {"r²SCAN+rVV10": -0.11, "HSE06-D3(BJ)": -0.15, "rev-vdW-DF2": -0.13, "RPBE": 0.02}, "agreement": "The slab's 3 methods with dispersion agree on the sign, and span 0.04 eV, or 36% of r²SCAN+rVV10's value.", "zero_point_term_to_add_eV": {"r²SCAN+rVV10": 0.04}}, {"quantity": "reaction energy", "definition": "The energy of the products apart less that of the reactants apart. It's negative where the step releases energy. The surface after was relaxed from this path's end, and may not be in its lowest form.", "eV": {"r²SCAN+rVV10": -1.36, "HSE06-D3(BJ)": -1.37, "rev-vdW-DF2": -1.52, "RPBE": -1.48}, "agreement": "The slab's 3 methods with dispersion agree on the sign, and span 0.16 eV, or 12% of r²SCAN+rVV10's value. RPBE, without dispersion, has the same sign as r²SCAN+rVV10.", "zero_point_term_to_add_eV": {"r²SCAN+rVV10": 0.17}}, {"quantity": "reaction energy before anything leaves", "definition": "The energy of the path's end less that of the reactants apart.", "eV": {"r²SCAN+rVV10": -1.51, "HSE06-D3(BJ)": -1.57, "rev-vdW-DF2": -1.66, "RPBE": -1.34}, "agreement": "The slab's 3 methods with dispersion agree on the sign, and span 0.15 eV, or 10% of r²SCAN+rVV10's value. RPBE, without dispersion, has the same sign as r²SCAN+rVV10.", "zero_point_term_to_add_eV": {"r²SCAN+rVV10": 0.21}}, {"quantity": "desorption energy of what leaves", "definition": "The energy of the products apart less that of the path's end. It includes the surface's relaxation afterwards, and no barrier to it was searched for.", "eV": {"r²SCAN+rVV10": 0.15, "HSE06-D3(BJ)": 0.2, "rev-vdW-DF2": 0.14, "RPBE": -0.15}, "agreement": "The slab's 3 methods with dispersion agree on the sign, and span 0.06 eV, or 40% of r²SCAN+rVV10's value. RPBE, without dispersion, has the opposite sign to r²SCAN+rVV10.", "zero_point_term_to_add_eV": {"r²SCAN+rVV10": -0.04}}], "states": {"about": "All of these are r²SCAN+rVV10's, unless a key names another method. An atom's number is its place in the cell, and a bonded neighbour is any atom within about 1.3 times the sum of the covalent radii, which at a saddle can be a mere contact. Energies count from the surface before the step, with any arriving gas far away. Stiff vibrations are the harmonic ones above 1300 cm⁻¹, of the atoms around the reacting bonds alone. Bader's charges are left out where their basins were doubtful, and on a slab with covalent bonds between like atoms, where their signs can mislead. Löwdin's are on another scale, and are too positive by the electrons that their orbitals miss, as their mean shows. Atoms' moments are Hirshfeld's. A slab's gap and edges are those of the whole thin slab at its k-points, surface states and underside included, so they aren't the material's own. Those points omit Γ, so they can overstate even the slab's gap, and serve only to compare states. Where a molecule has no bound empty level, its LUMO is a state of its box. The dipole is the whole cell's, and is positive where its positive end is on top.", "in_order": [{"state": "the surface before the step", "is": "a minimum", "lengths_Å": {"P4–H71": 1.41}, "stiff_vibrations_per_cm": [2398], "bonded_neighbours_Å": {"P4": "H71 1.41, P5 2.23, Ga12 2.43, In14 2.59", "H71": "P4 1.41"}, "loewdin_charges_e": {"P4": 0.12, "H71": 0.06, "mean of all atoms": 0.03}, "gap_eV": {"r²SCAN+rVV10": 1.76, "HSE06-D3(BJ)": 2.25}, "band_edges_from_the_vacuum_eV": {"r²SCAN+rVV10": {"highest_filled": -5.1, "lowest_empty": -3.34}, "HSE06-D3(BJ)": {"highest_filled": -5.35, "lowest_empty": -3.1}}, "dipole_e_Å": -0.21}, {"state": "the arriving gas", "is": "a molecule of CH₃", "stiff_vibrations_per_cm": [1402, 1403, 3114, 3293, 3294], "bonded_neighbours_Å": {"C73": "H76 1.08, H75 1.08, H74 1.08"}, "loewdin_charges_e": {"C73": -0.48, "mean of all atoms": 0.04}, "moments_muB": {"molecule": 1.0, "C73": 0.82}, "homo_lumo_gap_eV": {"r²SCAN+rVV10": 3.84, "HSE06-D3(BJ)": 4.4}}, {"state": "the path's start", "is": "a minimum", "energy_eV": -0.11, "lengths_Å": {"C73–H71": 2.33, "P4–H71": 1.42}, "stiff_vibrations_per_cm": [1398, 1403, 2277, 3105, 3285, 3287], "bonded_neighbours_Å": {"P4": "H71 1.42, P5 2.23, Ga12 2.43, In14 2.58", "H71": "P4 1.42", "C73": "H74 1.08, H76 1.08, H75 1.08"}, "loewdin_charges_e": {"P4": 0.12, "H71": 0.06, "C73": -0.48, "mean of all atoms": 0.03}, "moments_muB": {"cell": 1.0, "C73": 0.77}, "gap_eV": {"r²SCAN+rVV10": 1.75, "HSE06-D3(BJ)": 2.25}, "dipole_e_Å": -0.17}, {"state": "the path's end", "is": "a minimum", "energy_eV": -1.51, "lengths_Å": {"C73–H71": 1.09, "P4–H71": 3.33}, "bonded_neighbours_Å": {"P4": "P5 2.14, Ga12 2.40, In14 2.56", "H71": "C73 1.09", "C73": "H74 1.09, H75 1.09, H76 1.09, H71 1.09"}, "loewdin_charges_e": {"P4": -0.02, "H71": 0.17, "C73": -0.63, "mean of all atoms": 0.03}, "moments_muB": {"cell": 1.0, "P4": 0.41, "P5": 0.25}, "gap_eV": {"r²SCAN+rVV10": 0.68, "HSE06-D3(BJ)": 1.13}, "dipole_e_Å": -0.24}, {"state": "the surface after the step", "is": "a minimum", "bonded_neighbours_Å": {"P4": "P5 2.14, Ga12 2.40, In14 2.56"}, "loewdin_charges_e": {"P4": -0.03, "mean of all atoms": 0.03}, "moments_muB": {"cell": 1.0, "P4": 0.41, "P5": 0.25}, "gap_eV": {"r²SCAN+rVV10": 0.67, "HSE06-D3(BJ)": 1.13}, "band_edges_from_the_vacuum_eV": {"r²SCAN+rVV10": {"highest_filled": -5.16, "lowest_empty": -4.49}, "HSE06-D3(BJ)": {"highest_filled": -5.41, "lowest_empty": -4.28}}, "dipole_e_Å": -0.28}, {"state": "the leaving gas", "is": "a molecule of CH₄", "lengths_Å": {"C73–H71": 1.09}, "bonded_neighbours_Å": {"H71": "C73 1.09", "C73": "H76 1.09, H74 1.09, H75 1.09, H71 1.09"}, "loewdin_charges_e": {"H71": 0.21, "C73": -0.65, "mean of all atoms": 0.04}, "homo_lumo_gap_eV": {"r²SCAN+rVV10": 9.74, "HSE06-D3(BJ)": 10.18}}]}, "structures": {"about": "Positions in Å of the reacting groups and the atoms that hold them, with the vacuum along +z. The slab is periodic in its plane, so two bonded atoms may be printed a cell apart. The minima and saddles are r²SCAN+rVV10's.", "the path's start": "P4 6.31 4.95 15.08; P5 4.80 6.58 15.26; Ga12 5.47 2.98 13.94; In14 8.46 5.97 14.08; H71 6.51 4.60 16.44; C73 6.37 5.10 18.72; H74 5.44 5.56 18.42; H75 7.28 5.67 18.69; H76 6.37 4.09 19.11", "the path's end": "P4 6.32 4.94 15.12; P5 4.87 6.51 15.11; Ga12 5.47 3.00 13.97; In14 8.44 5.96 14.11; H71 7.51 2.00 16.16; C73 7.33 1.98 17.24; H74 6.39 2.48 17.46; H75 8.16 2.49 17.74; H76 7.29 0.95 17.58"}, "run_times": ["relaxations with the learned potential PET-MAD and D3(BJ) (72 atoms): 20 s on 8 vCPUs (AMD EPYC).", "search for the step's paths with the learned potential PET-MAD and D3(BJ) (76 atoms): 524 s on 16 vCPUs (AMD EPYC).", "r²SCAN+rVV10 relaxation in our DFT code, with the learned potential PET-MAD choosing the steps, 2 runs (71 to 72 atoms): 34 to 479 s each on 16 vCPUs (AMD EPYC, Intel Xeon).", "r²SCAN+rVV10 single point in our DFT code, with a search for lower electronic states, 4 runs (71 to 76 atoms): 65 to 348 s each on 16 vCPUs (AMD EPYC, Intel Xeon).", "r²SCAN+rVV10 relaxation of a molecule in our DFT code, with the learned potential PET-MAD choosing the steps, 2 runs (4 to 5 atoms): 24 to 38 s each on 8 vCPUs (AMD EPYC, Intel Xeon).", "r²SCAN+rVV10 single point of a molecule in our DFT code, with a search for lower electronic states, 2 runs (4 to 5 atoms): 19 to 31 s each on 8 vCPUs (AMD EPYC, Intel Xeon).", "r²SCAN+rVV10 search for saddles and their ends in our DFT code, with the learned potential PET-MAD choosing the steps (76 atoms): 1,677 s on 16 vCPUs (AMD EPYC 9755).", "rev-vdW-DF2 single point of a molecule in our DFT code, with a search for lower electronic states, 2 runs (4 to 5 atoms): 12 to 17 s each on 8 vCPUs (AMD EPYC, Intel Xeon).", "RPBE single point of a molecule in our DFT code, with a search for lower electronic states, 2 runs (4 to 5 atoms): 8 to 9 s each on 8 vCPUs (AMD EPYC, Intel Xeon).", "HSE06-D3(BJ) single point of a molecule in our DFT code, with a search for lower electronic states, 2 runs (4 to 5 atoms): 12 to 18 s each on 8 vCPUs (AMD EPYC, Intel Xeon).", "rev-vdW-DF2 single point in our DFT code, with a search for lower electronic states (72 atoms): 47 s on 16 vCPUs (AMD EPYC).", "RPBE single point in our DFT code, with a search for lower electronic states (72 atoms): 37 s on 16 vCPUs (AMD EPYC).", "HSE06-D3(BJ) single point in our DFT code, with a search for lower electronic states (72 atoms): 24 s on one H200.", "rev-vdW-DF2 single points on 3 structures in our DFT code, with a search for lower electronic states (76 atoms): 696 s on 16 vCPUs (Intel Xeon).", "RPBE single points on 3 structures in our DFT code, with a search for lower electronic states (76 atoms): 738 s on 16 vCPUs (Intel Xeon).", "HSE06-D3(BJ) single points on 3 structures in our DFT code, with a search for lower electronic states (76 atoms): 1,731 s on 16 vCPUs (Intel Xeon).", "r²SCAN+rVV10 force constants by finite differences in our DFT code, 4 runs (71 to 76 atoms): 246 to 2,476 s each on 16 vCPUs (AMD EPYC, Intel Xeon).", "r²SCAN+rVV10 force constants by finite differences in our DFT code, 2 runs (4 to 5 atoms): 78 to 98 s each on 8 vCPUs (AMD EPYC, Intel Xeon)."]}